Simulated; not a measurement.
{"formula": "RbFeMo2O8", "space_group": "P-3m1", "property": "the electronic and static permittivities, Born charges and optical vibrations at Γ", "method": {"name": "the dielectric response, starting from the crystal as relaxed in PBE+U (U = 3.5 eV on Fe and 4.38 eV on Mo)", "program": "our DFT code", "run_in": "PBE+U", "as_run": ["Our DFT code calculated the response to a field and the vibrations at Γ by perturbation theory in PBE+U, for the relaxed crystal, in its magnetic order and averaged over that order's domains."], "by_quantity": ["birefringence: PBE+U, of the electrons alone, at long wavelengths; in size", "refractive index: PBE+U, of the electrons alone, at long wavelengths"], "in_general": "Perturbation theory gives the electronic permittivity and, except in most magnets, the Born charges. Where it can't take the ground state's functional, another stands in. Harmonic vibrations give the ions' part. Against measurements, r²SCAN's electronic permittivity was typically 5% off (HSE06's 2%), at worst 31% high or 66% low, and the top frequency 3%. Across 120 crystals, r²SCAN's static permittivity was typically 4% off below 20, and 21% above. Our DFT code gives the electrons' response and force constants. A repeat uses VASP. Our own scripts take slopes where runs give only forces or Berry phases, impose symmetry and sum rules, find the modes, and apply Gonze and Lee's formulas."}, "notes": ["Our DFT code calculated the response to a field and the vibrations at Γ by perturbation theory in PBE+U, for the relaxed crystal, in its magnetic order and averaged over that order's domains."], "structure": {"cell": {"a": 5.765, "c": 7.8}, "sites": [["Rb", "1a", 0, 0, 0], ["Fe", "1b", 0, 0, 0.5], ["Mo", "2d", "1/3", "2/3", 0.2759], ["O", "2d", "1/3", "2/3", 0.0536], ["O", "6i", 0.1627, 0.8373, 0.3465]], "relaxed_in": "PBE+U (U = 3.5 eV on Fe and 4.38 eV on Mo)", "starting_structure": "a calculated one from the Materials Project"}, "values": {"electronic_permittivity": 3.57, "static_permittivity": 10.4, "refractive_index": 1.888, "birefringence": 0.168, "lowest_optical_vibration_at_Γ_in_cm⁻¹": 25, "highest_vibration_at_Γ_without_the_longitudinal_shift_in_cm⁻¹": 943, "highest_vibration_at_Γ_with_the_longitudinal_shift_in_cm⁻¹": 943}, "notes_on_the_results": {"notes": ["Electronic permittivity ε∞, with the ions held: 3.77 in the plane of a and b and 3.15 along c, with a mean of 3.57. Well below the gap and above the vibrations, the mean gives a refractive index of 1.888, and the birefringence is 0.168, with the lower index for a field along c.", "Born charges in e, as means over directions: Rb +1.30, Fe +5.32 (principal values +3.97, +6.00 and +6.00), Mo +4.22 (principal values +3.55, +4.56 and +4.56), O1 −1.30 (principal values −2.64, −0.63 and −0.63), O2 −2.08 (principal values −4.68, −0.80 and −0.76).", "Static permittivity, with the ions free and the cell held: 12.3 in the plane of a and b and 6.66 along c, with a mean of 10.4. Of the 6.88 that the ions add to the mean, 3.42 comes from the vibration at 209 cm⁻¹ (kinetic energy 77% Fe and 20% O), 0.94 from that at 767 cm⁻¹ (79% O and 20% Mo) and 0.72 from that at 48 cm⁻¹ (80% Rb). The polar vibrations' mean frequency, weighted by what each adds and taken over inverse squares, is 113 cm⁻¹.", "Optical vibrations at Γ, without the longitudinal shift, run from 25 to 943 cm⁻¹, and number 33. The lowest one's kinetic energy is 100% O, and the highest one's 100% O. With the field that a long polar wave brings, the polar vibrations reach 938 cm⁻¹ at most, so the highest frequency is still the 943 of one that isn't polar."]}, "run_times": {"this_calculation": ["Our DFT code, PBE+U DFPT Γ-point phonons, permittivity and Born charges with their ground state (24 atoms, 45 k-points, 96-point k-mesh for the field's response in a reduced basis, spin-polarised): 29 min on 16 vCPUs (AMD EPYC)."]}}